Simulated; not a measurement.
{"formula": "Co3Rh2Ir4", "space_group": "C2/m", "property": "magnetic moments under pressure", "method": {"name": "r²SCAN, from cells of slightly less and more volume with the shape and atoms relaxed, at 0 K", "program": "dft", "known_error": "In our tests of r²SCAN on three strongly magnetic metals, the net moment's fall with pressure was within 12% of the measured one in two of them, but three times too small in YFe₂, and in 29 crystals whose d ln m/d ln V was 1 or more, another meta-GGA found no magnetic order in half, and typically differed by a factor of two in the rest."}, "notes": ["The values leave out spin–orbit coupling.", "The remaining notes are on the crystal's structure and ground state.", "r²SCAN puts the magnetic metals Cr, Fe and Co too low in energy beside many of their compounds, so one that has been made can seem unstable, most of all where that element is among its competing phases.", "r²SCAN can give a metal moments that are too large, or that the real one lacks, and can choose the wrong order."], "structure": {"cell": {"a": 8.794, "b": 2.678, "c": 10.903, "beta": 112.82}, "sites": [["Co", "2a", 0, 0, 0], ["Co", "4i", 0.1198, 0, 0.4484], ["Rh", "4i", 0.4374, 0, 0.7741], ["Ir", "4i", 0.2222, 0, 0.8894], ["Ir", "4i", 0.3445, 0, 0.3427]], "relaxed_in": "r²SCAN", "starting_structure": "a calculated one from the Alexandria database"}, "values": {"log_moment_slope_with_log_volume": 1.16, "hydrostatic_bulk_modulus_GPa": 280}, "ground_state": {"method": "r²SCAN", "program": "dft", "energy_above_hull_meV_per_atom": 42, "magnetic_order": "ferromagnetic"}, "notes_on_the_results": {"notes": ["With 2% less and more volume (steps of 0.02 in ln V), and the shape and atoms relaxed, in the same magnetic order, the pressure changes by +5.89 and −5.32 GPa, which is a bulk modulus of 280 GPa. Each 1% of volume changes a by 0.34%, b by 0.30% and c by 0.35%, and the angles too.", "The integral of the spin density's size, which is 0.91 μB per atom, changes by −2.34% when squeezed and by +2.31% when stretched, so d ln m/d ln V is 1.16. The net moment changes by −0.176 and +0.178 μB per formula unit."]}, "run_times": {"this_property": ["r²SCAN relaxation in a fixed cell, 9 runs (9 atoms, 800 k-points, spin-polarised): from 53 s (3 steps) to 2.5 min (5 steps) on 16 vCPUs (Intel Xeon), summing to 13 min."]}}